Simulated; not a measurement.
{"material": "amorphous Y₁O₀.₉₁N₀.₃₉ on Ga₂AsP", "family": "amorphous insulators on silicon, germanium and other cubic channels", "design": {"channel": "Ga2AsP", "host": "Y", "guest": null, "share": 0.2, "nitrogen": 0.3}, "what": "one periodic stack of amorphous Y₁O₀.₉₁N₀.₃₉ and Ga₂AsP(001), with two interfaces", "formula": "Ga48Y54As20N24O57P20", "method": "A stack is periodic, with two abrupt interfaces on Ga₂AsP(001), and has no native oxide, interlayer, hydrogen or fixed charge. Both of the channel's faces end in Ga. The insulator has just enough extra anions to take the electrons of the faces' cut bonds. The channel is an unstrained, ordered cell of eight atoms, and not a random alloy. The insulator was melted and quenched between the faces by the learned potential PET-MAD, with every mass set to 25 u, under restraints that keep the channel whole, its back bonds free of anions, the anions apart and the film unpolarised. Then r²SCAN relaxed it for up to about eight steps at one k-point, with the channel's inner planes held, and lined up the two sides by the potentials at their atoms. The insulator's edges are medians over 6 cells of the glass alone, which PET-MAD quenched and r²SCAN relaxed. They are from PBE0 with 1/ε∞ of exact exchange, in one snapshot of PET-MAD's zero-point and 300 K vibrations. The channel's edges are HSE06's at r²SCAN's lattice, with the valence edge raised as spin–orbit coupling raises r²SCAN's. The code is our DFT code, but for the channel's lattice and spin–orbit shift and the glass's ε∞, which are VASP's.", "check_against_measurements": {"summary": "This method failed its check, against internal photoemission from one group on 12 channels and photoemission from seven groups on silicon. Between channels, a change in the insulator's conduction edge over the channel's valence edge was 0.68 eV off (root mean square), where 0.5 was allowed and predicting no change gives 0.70. A change of insulator was 0.69 eV off for electrons, against 0.64, and 0.87 for holes, against 0.92. Without silica, both were about twice as far off as predicting no change. Against internal photoemission, the conduction edges of insulators other than silica lay 0.5 eV too low on silicon, on average, and 0.5 eV too high on germanium. Barriers for holes were 0.7 eV too high on average, and Al₂O₃'s and HfO₂'s on silicon 0.9 to 2.3 eV too high. Nine of the alloy channels weren't compared, SiGe among them. The channel's gap, which the barrier for electrons subtracts, is unchecked, as are the density, the permittivity and the bonds.", "properties": {}}, "caveats": ["The potential feels no long-range field, and it sets where the ions near the interface end up, and so the interface's dipole. Melting eight pairs again in r²SCAN moved their mean barriers by up to 0.7 eV, and the standard errors leave that out.", "A stack has a gap if r²SCAN gives it over 0.3 eV at its one k-point. The others are averaged in, and the mean is unsound if they are the majority.", "By our own rule, a cell is partly crystallised if its cations' strongest Bragg peak is over half a perfect crystal's. Glassy ones have 0.15 to 0.4 of it, and some lie between.", "The hybrid's gaps of these glasses can miss those of real films by about 2 eV either way. Silica's is 9.9 eV against a measured 8.9 (Afanas'ev and Stesmans, 2000)."], "this_stack": {"electron_barrier_ev": 1.036, "hole_barrier_ev": 0.589, "r2scan_gap_at_one_k_point_ev": 0.812}, "mean_of_all_stacks": {"electron_barrier_ev": 0.742, "hole_barrier_ev": 0.884, "percent_with_a_gap": 100.0}, "partly_crystallised": false, "strongest_bragg_peak_of_the_cations": 0.231, "mean_atom_of_the_channel_faces": {"bonds_to_insulator_anions": 1.812, "bonds_to_insulator_cations": 0.0, "bonds_along_the_face": 0.0, "share_with_under_four_bonds": 0.25}, "largest_force_left_ev_angstrom": 0.858, "quench_ps": 13.8, "structure_from_learned_potential": {"lattice_angstrom": [[11.115, 0.0, 0.0], [0.0, 11.115, 0.0], [0.0, 0.0, 33.276]], "sites_fractional": [["Ga", 0.0178, 0.0103, 0.4231], ["Ga", 0.2174, 0.2438, 0.4154], ["Ga", 0.0389, 0.533, 0.4218], ["Ga", 0.2582, 0.7538, 0.4161], ["Ga", 0.5568, 0.07, 0.4093], ["Ga", 0.7194, 0.2151, 0.4157], ["Ga", 0.462, 0.445, 0.4206], ["Ga", 0.8131, 0.8006, 0.4258], ["P", 0.1183, 0.3849, 0.3756], ["As", 0.3677, 0.1289, 0.3737], ["P", 0.1324, 0.8812, 0.3758], ["As", 0.3802, 0.6137, 0.3776], ["P", 0.6209, 0.3716, 0.378], ["As", 0.8817, 0.1233, 0.3771], ["P", 0.6365, 0.8804, 0.3815], ["As", 0.8813, 0.6339, 0.3814], ["Ga", 0.0013, 0.2511, 0.3348], ["Ga", 0.247, 0.9996, 0.3327], ["Ga", 0.0069, 0.7528, 0.3357], ["Ga", 0.2474, 0.502, 0.334], ["Ga", 0.5043, 0.2526, 0.3334], ["Ga", 0.7507, 0.0003, 0.3354], ["Ga", 0.5116, 0.7507, 0.338], ["Ga", 0.7458, 0.5051, 0.3377], ["P", 0.125, 0.125, 0.2923], ["As", 0.375, 0.375, 0.2923], ["P", 0.125, 0.625, 0.2923], ["As", 0.375, 0.875, 0.2923], ["P", 0.625, 0.125, 0.2923], ["As", 0.875, 0.375, 0.2923], ["P", 0.625, 0.625, 0.2923], ["As", 0.875, 0.875, 0.2923], ["Ga", 0.0044, 0.0, 0.2505], ["Ga", 0.2456, 0.25, 0.2505], ["Ga", 0.0044, 0.5, 0.2505], ["Ga", 0.2456, 0.75, 0.2505], ["Ga", 0.5044, 0.0, 0.2505], ["Ga", 0.7456, 0.25, 0.2505], ["Ga", 0.5044, 0.5, 0.2505], ["Ga", 0.7456, 0.75, 0.2505], ["P", 0.125, 0.375, 0.2088], ["As", 0.375, 0.125, 0.2088], ["P", 0.125, 0.875, 0.2088], ["As", 0.375, 0.625, 0.2088], ["P", 0.625, 0.375, 0.2088], ["As", 0.875, 0.125, 0.2088], ["P", 0.625, 0.875, 0.2088], ["As", 0.875, 0.625, 0.2088], ["Ga", 0.0044, 0.25, 0.167], ["Ga", 0.2456, 0.0, 0.167], ["Ga", 0.0044, 0.75, 0.167], ["Ga", 0.2456, 0.5, 0.167], ["Ga", 0.5044, 0.25, 0.167], ["Ga", 0.7456, 0.0, 0.167], ["Ga", 0.5044, 0.75, 0.167], ["Ga", 0.7456, 0.5, 0.167], ["P", 0.125, 0.125, 0.1253], ["As", 0.375, 0.375, 0.1253], ["P", 0.125, 0.625, 0.1253], ["As", 0.375, 0.875, 0.1253], ["P", 0.625, 0.125, 0.1253], ["As", 0.875, 0.375, 0.1253], ["P", 0.625, 0.625, 0.1253], ["As", 0.875, 0.875, 0.1253], ["Ga", 0.9975, 0.0096, 0.0835], ["Ga", 0.2454, 0.2515, 0.0845], ["Ga", 0.0039, 0.5031, 0.0826], ["Ga", 0.2393, 0.7555, 0.0846], ["Ga", 0.5052, 0.9993, 0.0847], ["Ga", 0.7452, 0.2538, 0.0814], ["Ga", 0.5111, 0.4948, 0.0821], ["Ga", 0.7473, 0.7498, 0.0821], ["P", 0.1283, 0.3772, 0.0408], ["As", 0.3819, 0.1319, 0.0436], ["P", 0.117, 0.8834, 0.0418], ["As", 0.3757, 0.6302, 0.0444], ["P", 0.6359, 0.3806, 0.0342], ["As", 0.8777, 0.1376, 0.0387], ["P", 0.625, 0.8793, 0.0416], ["As", 0.885, 0.632, 0.0366], ["Ga", 0.0073, 0.2659, 0.9944], ["Ga", 0.2565, 0.9985, 0.0066], ["Ga", 0.9668, 0.8044, 0.9956], ["Ga", 0.244, 0.5135, 0.004], ["Ga", 0.5239, 0.2343, 0.9977], ["Ga", 0.7494, 0.0051, 0.9986], ["Ga", 0.5182, 0.7347, 0.003], ["Ga", 0.757, 0.5219, 0.9882], ["Y", 0.943, 0.7774, 0.5952], ["Y", 0.3625, 0.2979, 0.6771], ["Y", 0.0944, 0.2645, 0.7558], ["O", 0.9636, 0.1205, 0.7715], ["N", 0.3208, 0.4755, 0.5396], ["O", 0.5285, 0.3901, 0.6474], ["N", 0.9353, 0.8882, 0.4532], ["O", 0.7608, 0.3063, 0.8764], ["O", 0.9647, 0.6207, 0.5521], ["O", 0.6216, 0.1082, 0.975], ["N", 0.2432, 0.3543, 0.7903], ["O", 0.7019, 0.0073, 0.6603], ["N", 0.5243, 0.7194, 0.5223], ["Y", 0.2608, 0.157, 0.9191], ["Y", 0.7859, 0.823, 0.6809], ["Y", 0.5915, 0.4385, 0.7596], ["Y", 0.1224, 0.785, 0.8318], ["N", 0.3515, 0.8182, 0.4579], ["O", 0.5144, 0.512, 0.4677], ["O", 0.5197, 0.5035, 0.8798], ["Y", 0.1339, 0.4285, 0.8427], ["N", 0.1924, 0.9357, 0.797], ["Y", 0.1112, 0.0495, 0.6578], ["Y", 0.0255, 0.0635, 0.8349], ["Y", 0.7014, 0.7649, 0.9322], ["O", 0.9044, 0.0927, 0.8884], ["O", 0.7282, 0.8954, 0.7492], ["O", 0.2038, 0.1733, 0.7092], ["Y", 0.5911, 0.0866, 0.765], ["O", 0.411, 0.4606, 0.7155], ["O", 0.9, 0.1239, 0.531], ["O", 0.2151, 0.6312, 0.7125], ["O", 0.7813, 0.8768, 0.5766], ["N", 0.4544, 0.143, 0.6475], ["Y", 0.0089, 0.5613, 0.944], ["Y", 0.939, 0.3672, 0.6684], ["Y", 0.9195, 0.9228, 0.7612], ["Y", 0.3196, 0.5794, 0.6594], ["O", 0.7686, 0.2536, 0.466], ["O", 0.972, 0.4056, 0.7337], ["O", 0.8065, 0.5809, 0.9349], ["Y", 0.3973, 0.264, 0.8276], ["N", 0.2366, 0.5583, 0.951], ["O", 0.2747, 0.3391, 0.8817], ["N", 0.2878, 0.9718, 0.9541], ["O", 0.3081, 0.7763, 0.8718], ["Y", 0.2439, 0.8373, 0.5807], ["O", 0.0096, 0.44, 0.6113], ["N", 0.4348, 0.9027, 0.5973], ["O", 0.6277, 0.6308, 0.9803], ["O", 0.0624, 0.7692, 0.9466], ["Y", 0.3173, 0.3037, 0.5092], ["Y", 0.6403, 0.2321, 0.6561], ["O", 0.1174, 0.2844, 0.5345], ["N", 0.0394, 0.8857, 0.543], ["O", 0.4201, 0.2798, 0.9566], ["O", 0.4041, 0.1038, 0.7898], ["O", 0.6413, 0.2466, 0.7273], ["O", 0.646, 0.5491, 0.5676], ["O", 0.9175, 0.3903, 0.9682], ["O", 0.4709, 0.5983, 0.7863], ["N", 0.8478, 0.8959, 0.968], ["Y", 0.0984, 0.7622, 0.6842], ["O", 0.6783, 0.7008, 0.869], ["O", 0.9376, 0.7505, 0.7258], ["N", 0.1252, 0.1296, 0.4494], ["O", 0.1959, 0.0814, 0.5961], ["O", 0.7189, 0.0825, 0.818], ["Y", 0.1002, 0.0761, 0.5313], ["Y", 0.7225, 0.5043, 0.87], ["Y", 0.1241, 0.2818, 0.601], ["Y", 0.8301, 0.4936, 0.5858], ["O", 0.4792, 0.791, 0.9506], ["O", 0.2107, 0.7015, 0.5334], ["Y", 0.1574, 0.548, 0.5751], ["Y", 0.9378, 0.3159, 0.4951], ["Y", 0.8679, 0.5708, 0.7559], ["O", 0.4869, 0.0488, 0.4586], ["O", 0.1549, 0.6025, 0.8114], ["N", 0.6926, 0.588, 0.7269], ["N", 0.9645, 0.9028, 0.6501], ["Y", 0.506, 0.9495, 0.6621], ["O", 0.0028, 0.275, 0.8352], ["O", 0.7997, 0.3832, 0.5333], ["N", 0.9344, 0.8716, 0.8236], ["O", 0.1553, 0.0201, 0.8824], ["O", 0.2142, 0.9131, 0.6914], ["N", 0.2685, 0.4036, 0.6281], ["O", 0.3379, 0.3418, 0.443], ["Y", 0.6507, 0.1369, 0.8764], ["N", 0.4375, 0.1119, 0.8813], ["O", 0.1502, 0.6469, 0.4432], ["Y", 0.0452, 0.7212, 0.4989], ["Y", 0.288, 0.0078, 0.7431], ["O", 0.7691, 0.4098, 0.6458], ["Y", 0.0085, 0.9957, 0.9312], ["Y", 0.6619, 0.5826, 0.5022], ["O", 0.5917, 0.7715, 0.6776], ["Y", 0.4702, 0.4432, 0.5847], ["N", 0.9788, 0.1922, 0.6408], ["Y", 0.3619, 0.6332, 0.4965], ["Y", 0.3886, 0.4402, 0.9222], ["O", 0.7308, 0.7556, 0.4735], ["Y", 0.5802, 0.7575, 0.5847], ["O", 0.5804, 0.2862, 0.8087], ["Y", 0.9379, 0.2846, 0.9055], ["O", 0.9815, 0.4933, 0.471], ["Y", 0.4983, 0.9901, 0.9379], ["N", 0.771, 0.4708, 0.8046], ["N", 0.1722, 0.6957, 0.6222], ["O", 0.6592, 0.0108, 0.5129], ["Y", 0.2702, 0.7723, 0.9365], ["O", 0.001, 0.4727, 0.8897], ["Y", 0.482, 0.6832, 0.8458], ["Y", 0.8382, 0.9409, 0.5149], ["N", 0.0705, 0.1817, 0.9503], ["Y", 0.4069, 0.0966, 0.5827], ["Y", 0.3037, 0.0105, 0.4578], ["Y", 0.6815, 0.2042, 0.5293], ["Y", 0.5677, 0.7699, 0.7486], ["Y", 0.7186, 0.8788, 0.838], ["N", 0.6552, 0.9448, 0.8996], ["O", 0.7003, 0.1824, 0.5941], ["Y", 0.8093, 0.2769, 0.8081], ["Y", 0.3679, 0.9622, 0.838], ["O", 0.7934, 0.6714, 0.6312], ["N", 0.5281, 0.8511, 0.8126], ["Y", 0.6392, 0.5631, 0.6623], ["O", 0.2971, 0.0854, 0.5191], ["O", 0.4751, 0.6213, 0.6216], ["Y", 0.8348, 0.0523, 0.6127], ["Y", 0.5565, 0.8702, 0.4797], ["O", 0.4842, 0.2625, 0.546], ["O", 0.4737, 0.9488, 0.7281], ["Y", 0.2904, 0.5385, 0.7634]]}, "structure_after_r2scan": {"lattice_angstrom": [[11.115, 0.0, 0.0], [0.0, 11.115, 0.0], [0.0, 0.0, 33.276]], "sites_fractional": [["Ga", 0.0194, 0.0032, 0.4249], ["Ga", 0.2105, 0.2418, 0.4174], ["Ga", 0.0364, 0.5295, 0.4224], ["Ga", 0.2537, 0.7522, 0.4184], ["Ga", 0.5307, 0.0395, 0.4041], ["Ga", 0.7448, 0.2407, 0.4145], ["Ga", 0.4535, 0.4408, 0.4233], ["Ga", 0.8147, 0.7985, 0.4289], ["P", 0.1184, 0.3832, 0.3757], ["As", 0.3623, 0.1312, 0.3723], ["P", 0.1298, 0.8774, 0.3765], ["As", 0.3777, 0.6113, 0.3792], ["P", 0.6125, 0.3651, 0.3794], ["As", 0.8834, 0.1199, 0.3777], ["P", 0.6453, 0.8806, 0.3805], ["As", 0.8786, 0.6342, 0.3822], ["Ga", 0.0029, 0.2523, 0.3344], ["Ga", 0.2422, 0.9944, 0.3324], ["Ga", 0.0055, 0.751, 0.3359], ["Ga", 0.2472, 0.5013, 0.3343], ["Ga", 0.5027, 0.2493, 0.3322], ["Ga", 0.7511, 0.0031, 0.3337], ["Ga", 0.5065, 0.7477, 0.3377], ["Ga", 0.7476, 0.5044, 0.3376], ["P", 0.125, 0.125, 0.2923], ["As", 0.375, 0.375, 0.2923], ["P", 0.125, 0.625, 0.2923], ["As", 0.375, 0.875, 0.2923], ["P", 0.625, 0.125, 0.2923], ["As", 0.875, 0.375, 0.2923], ["P", 0.625, 0.625, 0.2923], ["As", 0.875, 0.875, 0.2923], ["Ga", 0.0044, 0.0, 0.2505], ["Ga", 0.2456, 0.25, 0.2505], ["Ga", 0.0044, 0.5, 0.2505], ["Ga", 0.2456, 0.75, 0.2505], ["Ga", 0.5044, 0.0, 0.2505], ["Ga", 0.7456, 0.25, 0.2505], ["Ga", 0.5044, 0.5, 0.2505], ["Ga", 0.7456, 0.75, 0.2505], ["P", 0.125, 0.375, 0.2088], ["As", 0.375, 0.125, 0.2088], ["P", 0.125, 0.875, 0.2088], ["As", 0.375, 0.625, 0.2088], ["P", 0.625, 0.375, 0.2088], ["As", 0.875, 0.125, 0.2088], ["P", 0.625, 0.875, 0.2088], ["As", 0.875, 0.625, 0.2088], ["Ga", 0.0044, 0.25, 0.167], ["Ga", 0.2456, 0.0, 0.167], ["Ga", 0.0044, 0.75, 0.167], ["Ga", 0.2456, 0.5, 0.167], ["Ga", 0.5044, 0.25, 0.167], ["Ga", 0.7456, 0.0, 0.167], ["Ga", 0.5044, 0.75, 0.167], ["Ga", 0.7456, 0.5, 0.167], ["P", 0.125, 0.125, 0.1253], ["As", 0.375, 0.375, 0.1253], ["P", 0.125, 0.625, 0.1253], ["As", 0.375, 0.875, 0.1253], ["P", 0.625, 0.125, 0.1253], ["As", 0.875, 0.375, 0.1253], ["P", 0.625, 0.625, 0.1253], ["As", 0.875, 0.875, 0.1253], ["Ga", 0.9981, 0.0082, 0.0835], ["Ga", 0.2461, 0.2504, 0.0844], ["Ga", 0.0051, 0.5013, 0.0825], ["Ga", 0.2393, 0.7541, 0.0844], ["Ga", 0.5056, 0.9978, 0.0847], ["Ga", 0.7445, 0.2523, 0.0813], ["Ga", 0.5119, 0.4935, 0.0817], ["Ga", 0.7476, 0.7475, 0.0819], ["P", 0.1253, 0.3719, 0.0414], ["As", 0.3799, 0.1277, 0.0443], ["P", 0.1144, 0.8786, 0.0424], ["As", 0.3732, 0.626, 0.0447], ["P", 0.6348, 0.3765, 0.0349], ["As", 0.8746, 0.1325, 0.0394], ["P", 0.6232, 0.8746, 0.0425], ["As", 0.8831, 0.6275, 0.0371], ["Ga", 0.0025, 0.2599, 0.9949], ["Ga", 0.2534, 0.994, 0.0071], ["Ga", 0.9646, 0.7972, 0.9962], ["Ga", 0.2424, 0.5064, 0.0044], ["Ga", 0.5212, 0.228, 0.9985], ["Ga", 0.7462, 0.9986, 0.9992], ["Ga", 0.5176, 0.7275, 0.0036], ["Ga", 0.7575, 0.5153, 0.9887], ["Y", 0.9339, 0.767, 0.5983], ["Y", 0.3572, 0.2875, 0.6793], ["Y", 0.0861, 0.2521, 0.7564], ["O", 0.9674, 0.0996, 0.771], ["N", 0.3136, 0.4719, 0.5406], ["O", 0.5206, 0.3782, 0.6482], ["N", 0.9342, 0.8872, 0.456], ["O", 0.7554, 0.2979, 0.8773], ["O", 0.9547, 0.6135, 0.5522], ["O", 0.619, 0.1024, 0.9764], ["N", 0.2378, 0.3418, 0.7902], ["O", 0.6922, 0.9987, 0.6636], ["N", 0.5209, 0.7146, 0.5239], ["Y", 0.2553, 0.1441, 0.9188], ["Y", 0.7754, 0.8096, 0.6833], ["Y", 0.5811, 0.4306, 0.7611], ["Y", 0.1183, 0.7742, 0.8335], ["N", 0.3495, 0.8215, 0.4587], ["O", 0.512, 0.508, 0.4691], ["O", 0.5134, 0.4929, 0.8811], ["Y", 0.129, 0.4152, 0.8426], ["N", 0.192, 0.9219, 0.7994], ["Y", 0.1027, 0.0401, 0.6608], ["Y", 0.0178, 0.0509, 0.8354], ["Y", 0.6949, 0.7576, 0.9326], ["O", 0.8984, 0.0851, 0.889], ["O", 0.7198, 0.8815, 0.7503], ["O", 0.1983, 0.1623, 0.7105], ["Y", 0.585, 0.0741, 0.765], ["O", 0.4043, 0.4587, 0.7148], ["O", 0.8965, 0.1183, 0.5311], ["O", 0.1959, 0.6114, 0.7135], ["O", 0.776, 0.8714, 0.5797], ["N", 0.4452, 0.1318, 0.6496], ["Y", 0.0064, 0.5532, 0.9437], ["Y", 0.9294, 0.3595, 0.6698], ["Y", 0.9114, 0.9084, 0.7623], ["Y", 0.306, 0.5681, 0.6609], ["O", 0.7611, 0.2392, 0.4668], ["O", 0.9548, 0.3885, 0.7363], ["O", 0.8042, 0.5753, 0.9358], ["Y", 0.392, 0.2506, 0.8283], ["N", 0.2326, 0.5515, 0.9519], ["O", 0.2677, 0.3267, 0.8821], ["N", 0.2881, 0.9636, 0.9554], ["O", 0.3055, 0.767, 0.8737], ["Y", 0.2321, 0.8303, 0.5835], ["O", 0.9997, 0.4297, 0.6116], ["N", 0.4232, 0.8928, 0.5996], ["O", 0.6258, 0.6212, 0.9822], ["O", 0.0591, 0.7603, 0.9482], ["Y", 0.3092, 0.2999, 0.5116], ["Y", 0.6311, 0.2207, 0.6576], ["O", 0.1104, 0.2754, 0.5364], ["N", 0.03, 0.8787, 0.5452], ["O", 0.415, 0.2752, 0.9587], ["O", 0.4008, 0.0906, 0.7907], ["O", 0.6238, 0.2368, 0.7279], ["O", 0.6348, 0.5414, 0.5705], ["O", 0.9121, 0.3845, 0.9693], ["O", 0.4623, 0.5856, 0.7875], ["N", 0.8447, 0.8889, 0.9696], ["Y", 0.0875, 0.7513, 0.6863], ["O", 0.6712, 0.6904, 0.8702], ["O", 0.9271, 0.736, 0.7276], ["N", 0.1267, 0.1217, 0.4497], ["O", 0.1856, 0.0702, 0.598], ["O", 0.7174, 0.0708, 0.8173], ["Y", 0.0958, 0.0673, 0.5339], ["Y", 0.7155, 0.4953, 0.871], ["Y", 0.1149, 0.2717, 0.6035], ["Y", 0.8193, 0.486, 0.5882], ["O", 0.4787, 0.7836, 0.9517], ["O", 0.2053, 0.6976, 0.5352], ["Y", 0.1467, 0.5395, 0.5764], ["Y", 0.9307, 0.3073, 0.4994], ["Y", 0.8576, 0.5586, 0.7566], ["O", 0.4999, 0.0559, 0.456], ["O", 0.1563, 0.5917, 0.8142], ["N", 0.6827, 0.5773, 0.728], ["N", 0.9537, 0.8931, 0.6529], ["Y", 0.4966, 0.9395, 0.6642], ["O", 0.9949, 0.2634, 0.8346], ["O", 0.7855, 0.379, 0.5334], ["N", 0.9293, 0.8601, 0.8251], ["O", 0.1466, 0.0101, 0.8841], ["O", 0.2028, 0.9011, 0.6943], ["N", 0.26, 0.3919, 0.6296], ["O", 0.3333, 0.3339, 0.4449], ["Y", 0.6467, 0.127, 0.8752], ["N", 0.4325, 0.1025, 0.8821], ["O", 0.1442, 0.6444, 0.4448], ["Y", 0.0403, 0.7206, 0.502], ["Y", 0.2808, 0.9976, 0.7447], ["O", 0.7597, 0.3987, 0.6471], ["Y", 0.0008, 0.9873, 0.9316], ["Y", 0.6572, 0.5761, 0.5056], ["O", 0.5838, 0.7595, 0.6767], ["Y", 0.4595, 0.4335, 0.5872], ["N", 0.9702, 0.1834, 0.6442], ["Y", 0.3576, 0.6305, 0.4992], ["Y", 0.3804, 0.4294, 0.9223], ["O", 0.7275, 0.7518, 0.4749], ["Y", 0.5669, 0.7479, 0.5881], ["O", 0.5762, 0.2716, 0.8107], ["Y", 0.9323, 0.2754, 0.9053], ["O", 0.9732, 0.4707, 0.468], ["Y", 0.4972, 0.9845, 0.9379], ["N", 0.7592, 0.4624, 0.8058], ["N", 0.1574, 0.6872, 0.6235], ["O", 0.6509, 0.0039, 0.5163], ["Y", 0.2683, 0.7649, 0.9378], ["O", 0.9979, 0.4616, 0.89], ["Y", 0.4752, 0.6704, 0.8468], ["Y", 0.8329, 0.9361, 0.5186], ["N", 0.065, 0.1724, 0.9517], ["Y", 0.3979, 0.0872, 0.5858], ["Y", 0.3076, 0.0149, 0.4609], ["Y", 0.6693, 0.1976, 0.5324], ["Y", 0.5572, 0.7585, 0.7502], ["Y", 0.7134, 0.8663, 0.8389], ["N", 0.653, 0.9361, 0.9003], ["O", 0.6933, 0.1704, 0.5955], ["Y", 0.8001, 0.2704, 0.8083], ["Y", 0.3665, 0.9484, 0.8384], ["O", 0.7895, 0.6572, 0.6329], ["N", 0.5234, 0.8369, 0.8135], ["Y", 0.6271, 0.5514, 0.6639], ["O", 0.2941, 0.0773, 0.5214], ["O", 0.4613, 0.6098, 0.6229], ["Y", 0.8263, 0.0405, 0.6174], ["Y", 0.5561, 0.8646, 0.483], ["O", 0.4754, 0.2549, 0.5481], ["O", 0.4648, 0.9334, 0.7299], ["Y", 0.2818, 0.5268, 0.7639]]}, "definitions": "The barrier for holes is the channel's valence edge less the insulator's, and that for electrons is the insulator's conduction edge less the channel's. By our own rule, the glass's valence edge passes over one filled level for every 20 anions, which in oxides usually puts it 0.2 to 0.7 eV under the highest, and with nitrogen can put it further. Its conduction edge passes over up to as many empty levels that are spread over fewer than ten atoms.", "run_times": ["r²SCAN and HSE06 on the channel's crystal in our DFT code (8 atoms): 49 s on 16 vCPUs (AMD EPYC).", "melt, quench and vibrations of the glass with PET-MAD, 6 runs (99 atoms): 997 to 1,136 s each on 4 vCPUs (Intel Xeon).", "r²SCAN relaxation of the glass in our DFT code, 6 runs (99 atoms): 90 to 743 s each on 16 vCPUs (AMD EPYC).", "levels of the glass in our DFT code, once with HSE06 and twice with dielectric-dependent PBE0, 6 runs (99 atoms): 201 to 365 s each on 16 vCPUs (AMD EPYC).", "melt and quench of the insulator on the channel with PET-MAD, 10 runs (223 atoms): 643 to 2,545 s each on 16 vCPUs (AMD EPYC, Intel Xeon).", "r²SCAN relaxation of the stack in our DFT code, 10 runs (223 atoms): 251 to 680 s each on 16 vCPUs (AMD EPYC, Intel Xeon)."]}